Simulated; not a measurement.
{"series": "desorption of a radical, as the face changes (reaction: SiH₃* → SiH₃(g); crystal: 4H-SiC; cover of the other sites: H; other atom's group: H)", "what_changes": "the face", "about": "These values are gathered from the members' own records, and the series may have further members that aren't given here. A pair of members is compared in the methods that have both. The methods disagree on it if two put it in opposite orders, each by more than any stated margin, and it's otherwise too close to tell if one is within that margin. Signs are counted likewise. A percentage is null where the mean size is within the margin. Agreement between methods doesn't show that they're right.", "quantities": [{"quantity": "the desorption energy, in eV", "methods_and_checks": ["Plane-wave PAW DFT on slabs in the DFT code, with no zero-point terms. A learned potential proposed the structures, r²SCAN+rVV10 converged them, and any other method is a single point on those. Too few measurements were found to check this sort of step. Against the measured barrier to methyl's desorption from GaAs(001), whose face and coverage needn't be ours, r²SCAN+rVV10 was 0.37 eV too low (19% of its size). On the same structures the error was 0.26 eV (13%) in HSE06-D3(BJ), 0.36 eV (18%) in rev-vdW-DF2, 0.74 eV (38%) in RPBE. RPBE has no dispersion term, so can put a state that dispersion binds, as it does a large adsorbed molecule, far too high. The methods' agreement is therefore also counted without it."], "members": [{"member": "(000-1) with bilayer steps, at a surface Si atom at a step's edge", "r²SCAN+rVV10": 3.03, "HSE06-D3(BJ)": 3.35, "rev-vdW-DF2": 3.08, "RPBE": 2.5, "ωB97M-V": 3.42}, {"member": "(000-1), at a surface C atom", "r²SCAN+rVV10": 3.92, "HSE06-D3(BJ)": 4.24, "rev-vdW-DF2": 3.97, "RPBE": 3.29, "ωB97M-V": 4.4}, {"member": "(0001) with bilayer steps, at a surface C atom at a step's edge", "r²SCAN+rVV10": 3.32, "HSE06-D3(BJ)": 3.67, "rev-vdW-DF2": 3.4, "RPBE": 2.7, "ωB97M-V": 3.79}, {"member": "(0001), at a surface Si atom", "r²SCAN+rVV10": 3.06, "HSE06-D3(BJ)": 3.39, "rev-vdW-DF2": 3.11, "RPBE": 2.52, "ωB97M-V": 3.47}, {"member": "(11-20), at a surface Si atom", "r²SCAN+rVV10": 3.06, "HSE06-D3(BJ)": 3.37, "rev-vdW-DF2": 3.1, "RPBE": 2.52, "ωB97M-V": 3.44}], "agreement": {"margin": 0.03, "all methods but RPBE": {"on_each_member's_sign": {"agree": 5, "disagree": 0}, "on_each_pair's_order": {"agree": 7, "disagree": 0, "too_close_to_tell": 3}}, "all methods": {"on_each_member's_sign": {"agree": 5, "disagree": 0}, "on_each_pair's_order": {"agree": 7, "disagree": 0, "too_close_to_tell": 3}}, "HSE06-D3(BJ) against r²SCAN+rVV10": {"on_each_member's_sign": {"agree": 5, "disagree": 0}, "on_each_pair's_order": {"agree": 7, "disagree": 0, "too_close_to_tell": 3}, "mean_difference": 0.326, "mean_absolute_difference_as_percent_of_the_mean_size": 9.9, "mean_absolute_difference_in_changes_between_members_as_percent_of_their_mean_size": 4.4}, "rev-vdW-DF2 against r²SCAN+rVV10": {"on_each_member's_sign": {"agree": 5, "disagree": 0}, "on_each_pair's_order": {"agree": 7, "disagree": 0, "too_close_to_tell": 3}, "mean_difference": 0.054, "mean_absolute_difference_as_percent_of_the_mean_size": 1.6, "mean_absolute_difference_in_changes_between_members_as_percent_of_their_mean_size": 3.9}, "ωB97M-V against r²SCAN+rVV10": {"on_each_member's_sign": {"agree": 5, "disagree": 0}, "on_each_pair's_order": {"agree": 7, "disagree": 0, "too_close_to_tell": 3}, "mean_difference": 0.426, "mean_absolute_difference_as_percent_of_the_mean_size": 13.0, "mean_absolute_difference_in_changes_between_members_as_percent_of_their_mean_size": 13.7}, "RPBE against r²SCAN+rVV10": {"on_each_member's_sign": {"agree": 5, "disagree": 0}, "on_each_pair's_order": {"agree": 7, "disagree": 0, "too_close_to_tell": 3}, "mean_difference": -0.572, "mean_absolute_difference_as_percent_of_the_mean_size": 17.4, "mean_absolute_difference_in_changes_between_members_as_percent_of_their_mean_size": 13.7}}}]}